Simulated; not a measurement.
{"formula": "CoRhIr2", "space_group": "Cm", "property": "orbital make-up of the electronic states", "method": {"name": "r²SCAN, with Löwdin's projections of the states", "program": "our DFT code", "known_error": "In our tests on 61 crystals, our DFT code and VASP agreed within 0.05 eV on a centre and 1 point on a share nine times in ten, but another choice of orbitals often changes a share by 10 to 60% of itself, and typically moves a centre by 0.1 eV, or by 0.3 for an early metal's d and 0.7 for a metal's p."}, "notes": ["Our DFT code projects the states on free atoms' orbitals, made orthogonal by Löwdin's method, and our own script averages over energy, so counts and shares are approximate.", "A shell's centre is the mean energy of the middle 80% of its filled states, over all its element's atoms, and its marks are the means around their 10% and 90% points. Its count includes its share of the bonds, so a formally empty shell has one too.", "Energies are from the Fermi level, and states are counted down to −12 eV. A shell may have gaps between its marks, so its centre is a mean and needn't be a level. Weight in a distant band can pull a mark far out, and the centre too.", "Densities of states are of both spins, and are converged to about 5%, except beside narrow peaks and in dips. Those at the Fermi level are averaged over about 0.1 eV, so beside a steep edge they take in its tail.", "The rest of the states lies in shells that aren't named, such as most elements' outer s, or in no orbital, as between the atoms. Most metals' empty p shells aren't projected on, so their neighbours' counts and shares take in part of that weight.", "These states are calculated without spin–orbit coupling, which would split Ir 5d.", "The remaining notes are on the crystal's structure and ground state.", "r²SCAN puts the magnetic metals Cr, Fe and Co too low in energy beside many of their compounds, so one that has been made can seem unstable, most of all where that element is among its competing phases.", "r²SCAN can give a metal moments that are too large, or that the real one lacks, and can choose the wrong order."], "values": {"filled_shells": {"Co 3d": {"electrons_per_atom": 7.6, "centre_eV": -2.63, "lower_mark_eV": -5.0, "upper_mark_eV": -0.6}, "Rh 4d": {"electrons_per_atom": 8.2, "centre_eV": -3.31, "lower_mark_eV": -6.1, "upper_mark_eV": -0.8}, "Ir 5d": {"electrons_per_atom": 7.9, "centre_eV": -3.77, "lower_mark_eV": -6.4, "upper_mark_eV": -0.9}}, "states_at_the_fermi_level_per_eV_per_atom": 0.89, "mean_states_per_eV_per_atom_in_ranges_from_the_fermi_level": {"−1.5 to 0 eV": 1.17, "−0.3 to 0 eV": 0.94, "0 to 0.3 eV": 0.88, "0 to 1.5 eV": 1.08}, "shares_at_the_fermi_level_percent": {"Ir 5d": 40, "Co 3d": 32, "Rh 4d": 21, "the rest": 6}, "states_at_the_fermi_level_per_eV_per_atom_of_its_element": {"Co 3d": 1.14, "Rh 4d": 0.76, "Ir 5d": 0.72}}, "structure": {"cell": {"a": 8.821, "b": 2.685, "c": 4.597, "beta": 100.29}, "sites": [["Co", "2a", 0, 0, 0], ["Rh", "2a", 0.2497, 0, 0.7592], ["Ir", "2a", 0.4975, 0, 0.497], ["Ir", "2a", 0.7483, 0, 0.2543]], "relaxed_in": "r²SCAN", "starting_structure": "a calculated one from the Alexandria database"}, "ground_state": {"method": "r²SCAN", "program": "our DFT code", "energy_above_hull_meV_per_atom": 27, "magnetic_order": "antiferromagnetic"}, "notes_on_the_results": {"notes": ["Within 1.5 eV of the Fermi level the density of states, per eV and atom and averaged over about 0.1 eV, is highest (1.37) at −0.85 eV. Within 1.5 eV of the Fermi level it is lowest (0.49) at the upper end of that range."]}, "run_times": {"this_property": ["Our DFT code, r²SCAN single point with density of states (16 atoms, 208 k-points, 1,536-point k-mesh for the density of states, spin-polarised): 12 min on 16 vCPUs (Intel Xeon)."]}}